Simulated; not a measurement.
{"formula": "Au2SbS2", "space_group": "C2/m", "property": "infrared spectrum", "method": {"name": "r²SCAN+rVV10, from the harmonic vibrations at Γ and the Born charges, with the response to a field in r²SCAN", "program": "dft", "known_error": "In our tests of r²SCAN on 200 measured infrared and Raman lines of 41 crystals, half of the frequencies were within 1.6% and nine in ten within 7%, soft ones worst, but no intensity was compared with a measurement."}, "notes": ["By symmetry, the optical modes are 6Ag + 6Bg, seen in Raman spectra alone; and 7Au + 8Bu, seen in infrared spectra alone.", "Only a few kinds of bond are examined in naming a mode's motion, so it may also stretch others.", "The lines are at their harmonic, transverse frequencies. Stability away from Γ wasn't calculated. Intensities are areas, averaged over directions and for a mole of the formula as it's written. A relative one has the largest as 100, and is null where symmetry forbids the line. Brackets give the direction of the field that is absorbed. Only the main shares of the kinetic energy are given.", "The values leave out spin–orbit coupling.", "The remaining notes are on the crystal's structure and ground state.", "Without spin–orbit coupling, a narrow gap in r²SCAN+rVV10 of a compound of Sb, Te, Hg or Tl can be too wide as well as too narrow."], "caution": "Some of these results are doubtful; see the notes after them.", "values": {"infrared_active_lines": 15, "strongest_line_cm-1": 277, "its_intensity_km_per_mol": 131, "total_intensity_km_per_mol": 563, "highest_polar_longitudinal_frequency_cm-1": 357, "lines": [{"frequency_cm-1": 31, "symmetry": "Bg", "relative_intensity": null, "raman_active": true, "kinetic_energy": "Au 80%, S 15%"}, {"frequency_cm-1": 37, "symmetry": "Bu (⊥ b)", "relative_intensity": 0, "raman_active": false, "kinetic_energy": "Au 89%"}, {"frequency_cm-1": 40, "symmetry": "Au (∥ b)", "relative_intensity": 0, "raman_active": false, "kinetic_energy": "Au 95%"}, {"frequency_cm-1": 48, "symmetry": "Bu (⊥ b)", "relative_intensity": 4, "raman_active": false, "kinetic_energy": "Sb 71%, Au 27%"}, {"frequency_cm-1": 52, "symmetry": "Au (∥ b)", "relative_intensity": 0, "raman_active": false, "kinetic_energy": "Au 99%"}, {"frequency_cm-1": 58, "symmetry": "Bg", "relative_intensity": null, "raman_active": true, "kinetic_energy": "Au 69%, Sb 25%"}, {"frequency_cm-1": 63, "symmetry": "Ag", "relative_intensity": null, "raman_active": true, "kinetic_energy": "Au 78%, Sb 19%"}, {"frequency_cm-1": 66, "symmetry": "Bu (⊥ b)", "relative_intensity": 11, "raman_active": false, "kinetic_energy": "Au 72%, Sb 25%"}, {"frequency_cm-1": 74, "symmetry": "Bu (⊥ b)", "relative_intensity": 2, "raman_active": false, "kinetic_energy": "Au 70%, Sb 16%"}, {"frequency_cm-1": 79, "symmetry": "Au (∥ b)", "relative_intensity": 0, "raman_active": false, "kinetic_energy": "Au 91%"}, {"frequency_cm-1": 80, "symmetry": "Ag", "relative_intensity": null, "raman_active": true, "kinetic_energy": "Sb 71%, Au 21%"}, {"frequency_cm-1": 99, "symmetry": "Bg", "relative_intensity": null, "raman_active": true, "kinetic_energy": "Sb 61%, Au 28%"}, {"frequency_cm-1": 99, "symmetry": "Au (∥ b)", "relative_intensity": 18, "raman_active": false, "kinetic_energy": "Sb 66%, Au 26%"}, {"frequency_cm-1": 104, "symmetry": "Bu (⊥ b)", "relative_intensity": 5, "raman_active": false, "kinetic_energy": "Au 64%, Sb 25%"}, {"frequency_cm-1": 187, "symmetry": "Ag", "relative_intensity": null, "raman_active": true, "kinetic_energy": "Sb 99%"}, {"frequency_cm-1": 261, "symmetry": "Bg", "relative_intensity": null, "raman_active": true, "kinetic_energy": "S 89%"}, {"frequency_cm-1": 269, "symmetry": "Ag", "relative_intensity": null, "raman_active": true, "kinetic_energy": "S 93%"}, {"frequency_cm-1": 275, "symmetry": "Au (∥ b)", "relative_intensity": 79, "raman_active": false, "kinetic_energy": "S 88%"}, {"frequency_cm-1": 277, "symmetry": "Bu (⊥ b)", "relative_intensity": 100, "raman_active": false, "kinetic_energy": "S 82%"}, {"frequency_cm-1": 298, "symmetry": "Bg", "relative_intensity": null, "raman_active": true, "kinetic_energy": "S 88%", "motion": "stretches Au–S"}, {"frequency_cm-1": 312, "symmetry": "Bu (⊥ b)", "relative_intensity": 46, "raman_active": false, "kinetic_energy": "S 80%, Au 19%", "motion": "stretches Au–S"}, {"frequency_cm-1": 315, "symmetry": "Au (∥ b)", "relative_intensity": 93, "raman_active": false, "kinetic_energy": "S 89%", "motion": "stretches Au–S"}, {"frequency_cm-1": 317, "symmetry": "Ag", "relative_intensity": null, "raman_active": true, "kinetic_energy": "S 96%", "motion": "stretches Au–S"}, {"frequency_cm-1": 344, "symmetry": "Bg", "relative_intensity": null, "raman_active": true, "kinetic_energy": "S 91%", "motion": "stretches Au–S"}, {"frequency_cm-1": 351, "symmetry": "Bu (⊥ b)", "relative_intensity": 71, "raman_active": false, "kinetic_energy": "S 82%, Au 17%", "motion": "stretches Au–S"}, {"frequency_cm-1": 351, "symmetry": "Au (∥ b)", "relative_intensity": 0, "raman_active": false, "kinetic_energy": "S 89%", "motion": "stretches Au–S"}, {"frequency_cm-1": 360, "symmetry": "Ag", "relative_intensity": null, "raman_active": true, "kinetic_energy": "S 100%", "motion": "stretches Au–S"}]}, "structure": {"cell": {"a": 6.506, "b": 14.528, "c": 5.139, "beta": 94.18}, "sites": [["Au", "4e", 0.25, 0.25, 0], ["Au", "4h", 0, 0.1323, 0.5], ["Sb", "4i", 0.2101, 0, 0.9407], ["S", "8j", 0.2046, 0.3746, 0.7256]], "relaxed_in": "r²SCAN+rVV10", "starting_structure": "a calculated one, made by putting other elements into a structure from the Materials Project or the Crystallography Open Database and relaxing it with the learned potential PET-OMat"}, "ground_state": {"method": "r²SCAN+rVV10", "program": "dft", "energy_above_hull_meV_per_atom": 34, "magnetic_order": "none"}, "notes_on_the_results": {"notes": ["The second strongest line, at 315 cm⁻¹, is 93% as strong as the strongest, so a small error could make them change places.", "The Born charges, as means over directions and each element's atoms, are 0.12 for Au, 2.29 for Sb and −1.27 for S. A line's dipole needn't follow from the mean Born charges, since their principal values run from −0.68 to 1.25 for Au, from 0.60 to 3.22 for Sb and from −2.23 to −0.59 for S."]}, "run_times": {"this_property": ["r²SCAN+rVV10 finite-difference Γ-point phonons with their ground state (10 atoms, 90 k-points): 51 s on 16 vCPUs (AMD EPYC).", "r²SCAN DFPT permittivity and Born charges with their ground state (10 atoms, 90 k-points, 720-point k-mesh for the density and further k-points of its own for the field's response): 3.0 min on 16 vCPUs (Intel Xeon).", "Together these used 61 vCPU-minutes."]}}